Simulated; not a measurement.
{"formula": "Zn3BeTe4", "space_group": "P-43m", "property": "Raman spectrum", "method": {"name": "harmonic modes at Γ, from force constants by displacements in r²SCAN+rVV10, and Born charges and Raman tensors by perturbation theory in r²SCAN, with Placzek's formula for a powder's areas at 532 nm and 300 K, off resonance", "program": "The DFT code, with our own scripts for the modes, their symmetries and their areas", "known_error": "In our tests on 40 insulators, half of 110 measured Raman lines were met within 1.4%, and nine in ten within 7%; the line of largest area was the one that is measured strongest in 8 of 10 crystals (whose spectra we took from memory), and no efficiency was set against a measured one."}, "notes": ["Strongest means of largest area. Widths aren't calculated, and a narrow line may stand taller.", "Only a few kinds of bond are examined in naming a mode's motion, so it may also stretch others.", "Stability away from Γ wasn't calculated.", "The values leave out spin–orbit coupling.", "The remaining notes are on the crystal's structure and ground state.", "The gap in r²SCAN+rVV10 is typically 20 to 30% too narrow, by our tests.", "With spin–orbit coupling a gap in r²SCAN+rVV10 is usually too narrow, so it needn't be nearer the real one than the gap without."], "caution": "Some of these results are doubtful; see the notes after them.", "structure": {"cell": {"a": 5.972}, "sites": [["Zn", "3c", 0, 0.5, 0.5], ["Be", "1a", 0, 0, 0], ["Te", "4e", 0.2393, 0.2393, 0.2393]], "relaxed_in": "r²SCAN+rVV10", "starting_structure": "a calculated one, made by putting other elements into a structure from the Materials Project or the Crystallography Open Database and relaxing it with the learned potential PET-OMat"}, "values": {"lines_allowed_by_symmetry": 6, "strongest_line_cm-1": 72, "strongest_line_percent_of_area": 62, "strongest_line_efficiency_1e-9_per_cm_per_sr": 870, "total_efficiency_1e-9_per_cm_per_sr": 1400, "lines": [{"frequency_cm-1": 72, "symmetry": "T2", "area_percent_of_strongest": 100, "kinetic_energy_and_motion": "Te 69%, Zn 29%"}, {"frequency_cm-1": 143, "symmetry": "A1", "area_percent_of_strongest": 33, "kinetic_energy_and_motion": "Te 100%"}, {"frequency_cm-1": 152, "symmetry": "E", "area_percent_of_strongest": "<1", "kinetic_energy_and_motion": "Te 100%"}, {"frequency_cm-1": 178, "symmetry": "T2", "area_percent_of_strongest": "<1", "kinetic_energy_and_motion": "Zn 61%, Te 39%; stretches Zn–Te"}, {"frequency_cm-1": 187, "symmetry": "T2", "area_percent_of_strongest": "<1", "kinetic_energy_and_motion": "Zn 81%, Te 19%; stretches Zn–Te"}, {"frequency_cm-1": 419, "symmetry": "T2", "area_percent_of_strongest": 28, "kinetic_energy_and_motion": "Be 96%; stretches Be–Te"}], "optical_modes_by_where_symmetry_allows_them": {"Raman": "A1 + E", "Raman and infrared": "4T2", "neither Raman nor infrared": "2T1"}, "mean_electronic_permittivity": 7.58}, "ground_state": {"method": "r²SCAN+rVV10", "program": "dft", "energy_above_hull_meV_per_atom": 12, "magnetic_order": "none"}, "notes_on_the_results": {"notes": ["With a least direct gap of only 2.32 eV in r²SCAN+rVV10, the Raman strengths are rough, and in our test a gap of 1.2 eV gave ZnO the wrong strongest line. They grow fast as a gap narrows, so any error in the gap shows in them, and a laser of 2.33 eV that is near the real gap, or above it, gives other strengths, by resonance.", "Polar modes are given at their transverse frequencies, with only the Raman area that is scattered within about 15 cm⁻¹ of those. Their longitudinal and oblique waves scatter at other frequencies, up to 431 cm⁻¹, and are left out of the lines, the total and the shares."]}, "run_times": {"this_property": ["r²SCAN+rVV10 finite-difference Γ-point phonons with their ground state (8 atoms, 5×5×5 k-mesh): 64 s on 4 vCPUs (Intel Xeon 6975P-C).", "r²SCAN DFPT permittivity and Born charges with their ground state (8 atoms, 5×5×5 k-mesh, further k-points of its own for the field's response): 41 s on 4 vCPUs (Intel Xeon 6975P-C).", "r²SCAN DFPT Raman tensors and χ⁽²⁾ with their ground state (8 atoms, 4×4×4 k-mesh, 7×7×7 k-mesh for the density and further k-points of its own for the field's response): 25 s on 16 vCPUs (AMD EPYC 9R45).", "Together these used 14 vCPU-minutes."]}}